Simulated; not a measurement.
{"formula": "CsAsTeO6", "space_group": "P312", "property": "Bader charges", "method": {"name": "r²SCAN, with Bader's analysis of the density", "program": "our DFT code", "known_error": "In our tests on over 100 crystals, our DFT code's and VASP's mean charges of an element differed by 0.01 e in the median, and by about 0.3 e at most, in perchlorates, where our DFT code's match a calculation with all the electrons."}, "notes": ["A Bader charge is not an oxidation state: in a salt it's usually smaller, and in an alloy it also counts how the atoms share the space.", "Our own script averages the atoms' charges, and gives any maximum of the density on a bond between two like atoms of a non-metal or metalloid to those atoms.", "The values leave out spin–orbit coupling.", "The remaining notes are on the crystal's structure and ground state.", "The gap in r²SCAN is typically 20 to 30% too narrow, by our tests."], "values": {"mean_charges_e": {"Cs": 0.92, "As": 2.84, "Te": 3.39, "O": -1.19}, "mean_basin_volumes_Å3": {"Cs": 37.0, "As": 6.1, "Te": 8.8, "O": 15.1}}, "structure": {"cell": {"a": 5.029, "c": 6.883}, "sites": [["Cs", "1a", 0, 0, 0], ["As", "1d", "1/3", "2/3", 0.5], ["Te", "1f", "2/3", "1/3", 0.5], ["O", "6l", 0.0131, 0.3902, 0.6551]], "relaxed_in": "r²SCAN", "starting_structure": "a calculated one from the Alexandria database"}, "ground_state": {"method": "r²SCAN", "program": "our DFT code", "energy_above_hull_meV_per_atom": 0, "magnetic_order": "none"}, "notes_on_the_results": {"notes": ["The basins leave out 5% of the cell, where the density is under 0.001 electrons per bohr³."]}, "run_times": {"this_property": ["Our DFT code, r²SCAN single point with Bader charges (9 atoms, 294 k-points): 24 s on 4 vCPUs (Intel Xeon)."]}}